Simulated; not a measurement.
{"formula": "RbGaBr3", "space_group": "P2_1/c", "property": "orbital make-up of the electronic states", "method": {"name": "r²SCAN+rVV10, with Löwdin's projections of the states", "program": "our DFT code", "known_error": "In our tests on 61 crystals, our DFT code and VASP agreed within 0.05 eV on a centre and 1 point on a share nine times in ten, but another choice of orbitals often changes a share by 10 to 60% of itself, and typically moves a centre by 0.1 eV, or by 0.3 for an early metal's d and 0.7 for a metal's p."}, "notes": ["Our DFT code projects the states on free atoms' orbitals, made orthogonal by Löwdin's method, and our own script averages over energy, so counts and shares are approximate.", "A shell's centre is the mean energy of the middle 80% of its filled states, over all its element's atoms, and its marks are the means around their 10% and 90% points. Its count includes its share of the bonds, so a formally empty shell has one too.", "Energies are from the valence-band top, and states are counted down to −17 eV. A shell may have gaps between its marks, so its centre is a mean and needn't be a level. Weight in a distant band can pull a mark far out, and the centre too.", "The shares of the highest filled and the lowest empty state are means over any states that are degenerate with them. Those within 0.3 eV can differ, since a flatter band nearby can outweigh that state.", "The rest of the states lies in shells that aren't named, such as most elements' outer s, or in no orbital, as between the atoms. Most metals' empty p shells aren't projected on, so their neighbours' counts and shares take in part of that weight.", "These states are calculated without spin–orbit coupling, which would split Br 4p and Rb 4p.", "The remaining notes are on the crystal's structure and ground state.", "The gap of a halide in r²SCAN+rVV10 is typically 25 to 35% too narrow, by our tests."], "caution": "The crystal's structure or ground state is in some doubt; see the notes after the results.", "structure": {"cell": {"a": 7.347, "b": 8.823, "c": 12.738, "beta": 122.46}, "sites": [["Rb", "4e", 0.1907, 0.1262, 0.246], ["Ga", "4e", 0.1258, 0.5972, 0.0603], ["Br", "4e", 0.0664, 0.184, 0.9349], ["Br", "4e", 0.3178, 0.6894, 0.9703], ["Br", "4e", 0.372, 0.5184, 0.2693]], "relaxed_in": "r²SCAN+rVV10", "starting_structure": "a calculated one from the Alexandria database"}, "values": {"filled_shells": {"Rb 4p": {"electrons_per_atom": 6.0, "centre_eV": -9.77, "lower_mark_eV": -9.8, "upper_mark_eV": -9.7}, "Ga 4s": {"electrons_per_atom": 1.1, "centre_eV": -6.13, "lower_mark_eV": -12.7, "upper_mark_eV": -1.8}, "Ga 4p": {"electrons_per_atom": 1.7, "centre_eV": null, "lower_mark_eV": null, "upper_mark_eV": -0.8}, "Br 4p": {"electrons_per_atom": 5.4, "centre_eV": -1.91, "lower_mark_eV": -3.6, "upper_mark_eV": -1.0}}, "shares_within_0.3_eV_of_the_valence_band_top_percent": {"Br 4p": 66, "Ga 4p": 19, "Ga 4s": 11, "the rest": 3}, "shares_within_0.3_eV_of_the_conduction_band_bottom_percent": {"Ga 4s": 46, "Br 4p": 37, "Ga 4p": 5, "the rest": 12}, "shares_of_the_highest_filled_state_percent": {"Br 4p": 65, "Ga 4p": 22, "Ga 4s": 10, "the rest": 3}, "shares_of_the_lowest_empty_state_percent": {"Ga 4s": 45, "Br 4p": 36, "Ga 4p": 5, "the rest": 14}}, "ground_state": {"method": "r²SCAN+rVV10", "program": "our DFT code", "energy_above_hull_meV_per_atom": 0, "magnetic_order": "none"}, "notes_on_the_results": {"notes": ["Part of Ga 4p lies far down, among the s bands, which pull its lower mark down to −14.4 eV, and can pull its centre too, which comes out at −4.95 eV, so neither is given as a value.", "The highest energy at which Rb 4p holds most of the states is −9.67 eV, and the next band begins 3.20 eV above that.", "The remaining notes are on the crystal's structure and ground state.", "Learned potentials relaxed some other structures of this formula and put them higher, and DFT didn't calculate them, so one may still be lower."]}, "run_times": {"this_property": ["Our DFT code, r²SCAN+rVV10 single point with density of states (20 atoms, 36 k-points, 336-point k-mesh for the density of states): 56 s on 16 vCPUs (AMD EPYC)."]}}